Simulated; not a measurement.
{"formula": "YCrNpO6", "space_group": "P-31c", "property": "magnetic ground state among collinear orders", "method": {"name": "r²SCAN", "program": "dft", "known_error": "On compounds of Ce, Yb and the actinides in our tests, it told rightly whether a magnet has a net moment or is an antiferromagnet in 29 of 41, and gave moments to 30 of 43 that have no magnetic order."}, "notes": ["The moments are spins alone, and a site's is that within a sphere whose radius is about 0.4 of its atom's shortest bond.", "The values with spin–orbit coupling rest on a further run, with no atom moved and the spins started along c. All the others leave it out. A small change in an actinide's spin doesn't show that the coupling matters little.", "A partly filled 5f shell has several states in r²SCAN, and a calculation can end in one that is up to 0.1 eV per atom above the lowest, with another gap and another ranking of the magnetic orders.", "The moments on neptunium are the spins alone, without the orbital moment, which opposes the spin and is usually as large or larger. The real moments on neptunium, and their order, may be quite different, or they may vanish.", "r²SCAN puts the filled 5f levels of neptunium too high and the empty ones too low, so the real gap may be much wider than r²SCAN's, as it was by 1.5 to 2 eV in our tests of three dioxides.", "With spin–orbit coupling a gap in r²SCAN is usually too narrow, so it needn't be nearer the real one than the gap without."], "caution": "Some of these results are doubtful; see the notes after them.", "structure": {"cell": {"a": 5.272, "c": 9.734}, "sites": [["Y", "2b", 0, 0, 0], ["Cr", "2c", "1/3", "2/3", 0.25], ["Np", "2d", "2/3", "1/3", 0.25], ["O", "12i", 0.0131, 0.3587, 0.1385]], "relaxed_in": "r²SCAN", "starting_structure": "a calculated one from the Alexandria database"}, "values": {"magnetic_order": "ferromagnetic", "kind_of_order_is_decided_in_this_method": false, "net_moment_μB_per_formula_unit": 4.0, "magnetisation_T": 0.4, "site_moments_μB": {"Cr": 2.31, "Np": 1.18, "O": -0.04}, "with_spin_orbit": {"sizes_of_spin_moments_μB": {"Cr": 2.31, "Np": 1.08}, "net_spin_moment_μB_per_formula_unit": 3.93}, "without_it_on_the_same_k_points": {"sizes_of_spin_moments_μB": {"Cr": 2.31, "Np": 1.18}, "net_spin_moment_μB_per_formula_unit": 4.0}, "list_of_orders": [{"order": "parallel spins", "energy_meV_per_magnetic_atom": 0}, {"order": "spins opposed in none of the Cr–Np pairs at 3.04 Å, half at 4.87 Å and none at 6.09 Å", "energy_meV_per_magnetic_atom": 0.3}, {"order": "spins opposed in none of the Cr–Np pairs at 3.04 Å, all at 4.87 Å and none at 6.09 Å", "energy_meV_per_magnetic_atom": 0.6}, {"order": "spins opposed in 1/3 of the Cr–Np pairs at 3.04 Å, none at 4.87 Å and all at 6.09 Å", "energy_meV_per_magnetic_atom": 13.1}, {"order": "spins opposed in all of the Cr–Np pairs at 3.04 Å, none at 4.87 Å and all at 6.09 Å (0.9 μB on Np)", "energy_meV_per_magnetic_atom": 41}, {"order": "Cr opposed to Np (spins opposed in all of the Cr–Np pairs at 3.04 Å, all at 4.87 Å and all at 6.09 Å) (0.9 μB on Np)", "energy_meV_per_magnetic_atom": 41}]}, "ground_state": {"method": "r²SCAN", "program": "dft", "energy_above_hull_meV_per_atom": 27}, "notes_on_the_results": {"notes": ["By their coarse meshes of k-points, the list's energies can be several meV off.", "The magnetic order is undecided, since the lowest states are too close to rank with confidence. One of them has opposed spins and no net moment, and the values are for another.", "This is the lowest state found from 16 collinear starts. The list's distances and energies, per Cr or Np atom, are from rougher runs with fewer k-points, on the structure relaxed from parallel spins. With the full k-points, and relaxed only where that promised a gain, the best other state lies 0.3 meV per Cr or Np atom higher. The gap depends on the order: in r²SCAN and on the same k-points, another state, with opposed spins and no net moment, has a gap that is 0.11 eV wider. In the rougher runs, an opposed order at +0.6 meV per Cr or Np atom has a gap in r²SCAN that is 0.23 eV wider than parallel spins'. The list leaves out further states, from +13.1 up."]}}